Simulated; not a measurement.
{"formula": "LaRh2Ga2", "space_group": "P4/nmm", "property": "optical response and colour of a metal", "method": {"name": "r²SCAN", "program": "dft", "known_error": "In our tests on 21 metals, its reflectance near 633 nm missed the measured one by 4 percentage points in the median, but by 19 to 28 in copper, TiN and AuAl₂, and in an earlier test by 38 in VN."}, "notes": ["The spectrum is that of independent particles, without local fields or spin–orbit coupling. The free electrons' damping isn't calculated, but taken as 0.1 eV. The transitions between bands are smeared by 0.1 eV, and their lifetimes, which would smooth peaks and dips, are left out.", "A reflectance is a flat surface's at normal incidence, and the colour is that of its mirror reflection in daylight. They and ε are means over polarisations. The film is free-standing and has that mean ε, and the sunlight is AM1.5G. The sphere is far smaller than the wavelength, and a value for a range is a mean over photon energy. The dip is the lowest clear local minimum from 390 to 750 nm, and its place is only rough.", "r²SCAN misplaces the f levels of La, so the transitions from or to them are unreliable.", "The lowest plasmon is taken as the first energy at which ε₁ rises through zero with an ε₂ under 2, or under 5 if that zero is sharp. The strongest peak of energy loss can lie far higher. Over 8 eV ε₁ often grazes zero, so the plasmon can be many eV wide, and another zero could have counted. Its energy hasn't been tested against measurement."], "caution": "The crystal's structure or ground state is in some doubt; see the notes after the results.", "values": {"unscreened_plasma_energy_of_free_electrons_eV": 3.82, "least_unscreened_plasma_energy_over_polarisations_eV": 2.78, "polarisation_of_plasmon_and_onset": "across c", "lowest_plasmon_eV": 13.33, "interband_onset_eV": null, "reflectance_percent": {"450 nm": 54, "550 nm": 57, "633 nm": 52, "650 nm": 52}, "permittivity_at_633_nm": {"ε1": 0.71, "ε2": 19}, "dip_in_reflectance": {"wavelength_nm": 650, "reflectance_percent": 52}, "interband_ε2": {"0.5 eV": 57, "0.75 eV": 49, "1 eV": 41, "1.25 eV": 34, "1.5 eV": 24, "2 eV": 19, "3 eV": 12, "5 eV": 5.6}, "colour_CIELAB": {"L*": 79, "a*": -3, "b*": 1, "C*": 3}, "sunlight_absorbed_by_an_opaque_piece_percent": 40, "daylight_through_a_10_nm_film_percent": 23, "width_of_hyperbolic_range_eV": 0.0, "absorption_of_a_small_sphere_in_water_um2_per_um3": {"400 to 700 nm": 17, "700 to 1350 nm": 5.3}, "mean_interband_ε2_from_800_to_2500_nm": 40}, "structure": {"origin_choice": 2, "cell": {"a": 4.334, "c": 10.019}, "sites": [["La", "2c", 0.25, 0.25, 0.2392], ["Rh", "2a", 0.75, 0.25, 0], ["Rh", "2c", 0.25, 0.25, 0.6266], ["Ga", "2b", 0.75, 0.25, 0.5], ["Ga", "2c", 0.25, 0.25, 0.8776]], "relaxed_in": "r²SCAN", "starting_structure": "a calculated one from the Open Quantum Materials Database"}, "ground_state": {"method": "r²SCAN", "program": "dft", "energy_above_hull_meV_per_atom": 12, "magnetic_order": "none"}, "notes_on_the_results": {"notes": ["The free electrons' plasma energy is 3.82 eV (4.3 across c and 2.8 along c). The plasmon is given for light polarised across c, where the crystal conducts best. That polarisation's ε₁ first rises through zero at 1.88 eV, but with an ε₂ of 19 that is too damped to count as a plasmon. The lowest zero that is sharp, or has little loss, is the plasmon at 13.33 eV.", "For light polarised across c, the ε₂ of the transitions between bands is already over 1 at 0.3 eV, the lowest energy that is looked at, so no onset is given. A clear window, in which it stays under 1 just above the plasmon, is looked for only where the plasmon lies under 5 eV.", "At 633 nm, depending on the polarisation, it reflects 54% across c and 48% along c, a contrast of 5 points by the unrounded values.", "The absorption of a small sphere of it in water has no strong, clear peak between 0.5 and 5 eV, but rises to 85 μm² per μm³ by 5 eV. The sphere's plasmon needs ε₁ near −3.5 and a small ε₂.", "From 5.33 eV to 7.71 eV, ε₁ is negative for one polarisation and positive for another, and that is the widest of several such stretches. But to count as hyperbolic it has to be larger in size than ε₂ in both, and no such range is 0.05 eV wide. Within that stretch it comes nearest at 5.54 eV, where ε is 1.0 + 4.4i across c and −1.2 + 5.5i along c.", "The remaining notes are on the crystal's structure and ground state.", "The crystal lies 12 meV per atom above another structure of this formula, one from OQMD in space group I4/mmm."]}, "run_times": {"this_property": ["r²SCAN single point with independent-particle optics (10 atoms, 294 k-points, 99 empty bands): 47 min on 4 vCPUs (AMD EPYC)."]}}